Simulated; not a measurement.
{"formula": "HfZrFeRu", "space_group": "F-43m", "property": "plasma frequency and Fermi velocity", "method": {"name": "r²SCAN", "program": "The DFT code and BoltzTraP2 26.3.1", "known_error": "In our tests on 28 metals, its plasma frequencies missed the measured ones by 13% in the median and were mostly too high, most of all in the magnets Fe and FeSn, at 1.7 and 2.6 times the measured."}, "notes": ["BoltzTraP2 interpolated the bands from 366 irreducible k-points. The sums over the Fermi surface are at 300 K, without spin–orbit coupling, averaged over magnetic domains. The plasma frequency is Drude's, unscreened. All electrons are taken to have one mean free path λ, which isn't calculated. Correlations that make electrons heavier are left out.", "These are the figures of the magnetic order that is given, and can change much with that order.", "The remaining notes are on the crystal's structure and ground state.", "r²SCAN puts the magnetic metals Cr, Fe and Co too low in energy beside many of their compounds, so one that has been made can seem unstable, most of all where that element is among its competing phases.", "r²SCAN can give a metal moments that are too large, or that the real one lacks, and can choose the wrong order."], "caution": "The crystal's structure or ground state is in some doubt; see the notes after the results.", "structure": {"cell": {"a": 6.418}, "sites": [["Hf", "4a", 0, 0, 0], ["Zr", "4b", 0.5, 0.5, 0.5], ["Fe", "4c", 0.25, 0.25, 0.25], ["Ru", "4d", 0.75, 0.75, 0.75]], "relaxed_in": "r²SCAN", "starting_structure": "a calculated one from the Alexandria database"}, "values": {"plasma_frequency_eV": 3.83, "rms_fermi_velocity_1e5_m_per_s": 5.18, "resistivity_times_mean_free_path_1e-16_ohm_m2": 18.7}, "ground_state": {"method": "r²SCAN", "program": "dft", "energy_above_hull_meV_per_atom": 93, "magnetic_order": "antiferromagnetic"}, "notes_on_the_results": {"notes": ["On their own k-mesh, these sums have 0.35 states per eV and atom at the Fermi level.", "The remaining notes are on the crystal's structure and ground state.", "In its magnetic order, a distortion strains the crystal by up to 0.3%, which is averaged out in the structure that is given."]}, "run_times": {"this_property": ["r²SCAN single point with band energies, 5 runs (8 atoms, 640 k-points, spin-polarised): from 25 s (bands at 63 k-points) to 83 s (bands at 366 k-points) on 16 vCPUs (Intel Xeon), summing to 4.2 min.", "BoltzTraP2, band interpolation and Boltzmann transport, 3 runs (8 atoms): from 5 s (12 bands, 63 irreducible k-points) to 10 s (18 bands, 366 irreducible k-points) on 4 vCPUs (Intel Xeon), summing to 24 s.", "Together these used 69 vCPU-minutes."]}}